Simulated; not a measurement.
{"formula": "Ni5IrZn4", "space_group": "P4/mmm", "property": "Bader charges", "method": {"name": "r²SCAN, with Bader's analysis of the density", "program": "our DFT code", "known_error": "In our tests on over 100 crystals, our DFT code's and VASP's mean charges of an element differed by 0.01 e in the median, and by about 0.3 e at most, in perchlorates, where our DFT code's match a calculation with all the electrons."}, "notes": ["Sites are numbered by element in the order of the structure's list, and are given only where an element's atoms differ by 0.05 e or more.", "A Bader charge is not an oxidation state: in a salt it's usually smaller, and in an alloy it also counts how the atoms share the space.", "Our own script averages the atoms' charges, and gives any maximum of the density on a bond between two like atoms of a non-metal or metalloid to those atoms.", "Electrons between the atoms, as in an electride, count as an atom's unless the density has a maximum there.", "The values leave out spin–orbit coupling.", "The remaining notes are on the crystal's structure and ground state.", "The magnetic orders were compared without spin–orbit coupling, which is strong on Ir, and can change which is lowest."], "caution": "The crystal's structure or ground state is in some doubt; see the notes after the results.", "values": {"mean_charges_e": {"Ni": -0.12, "Ir": -0.3, "Zn": 0.23}, "charges_of_unlike_sites_e": {"Ni1": -0.23, "Ni2": -0.23, "Ni3": 0.05}, "mean_basin_volumes_Å3": {"Ni": 11.5, "Ir": 15.5, "Zn": 11.2}}, "structure": {"cell": {"a": 2.664, "c": 16.615}, "sites": [["Ni", "1a", 0, 0, 0], ["Ni", "2g", 0, 0, 0.1953], ["Ni", "2g", 0, 0, 0.3943], ["Ir", "1d", 0.5, 0.5, 0.5], ["Zn", "2h", 0.5, 0.5, 0.0976], ["Zn", "2h", 0.5, 0.5, 0.293]], "relaxed_in": "r²SCAN", "starting_structure": "a calculated one from the Alexandria database"}, "ground_state": {"method": "r²SCAN", "program": "our DFT code", "energy_above_hull_meV_per_atom": 24, "magnetic_order": "ferromagnetic", "kind_of_order_is_decided_in_this_method": false}, "notes_on_the_results": {"notes": ["The remaining notes are on the crystal's structure and ground state.", "The magnetic order is undecided, since the lowest states are too close to rank with confidence. DFT often gives a metal weak moments that the real one lacks, so this one's may not be real."]}, "run_times": {"this_property": ["Our DFT code, r²SCAN single point with Bader charges (10 atoms, 784 k-points, spin-polarised): 3.8 min on 4 vCPUs (AMD EPYC)."]}}